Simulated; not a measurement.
{"formula": "TaPd2", "space_group": "Immm", "property": "pair of antisites", "of": {"defect": "Pd and Ta on each other's sites", "charge": 0}, "method": {"name": "r²SCAN supercell, relaxed in a fixed cell", "program": "dft", "known_error": "It wasn't checked against measurement; in seven tests a larger cell changed it by up to 0.34 eV, and may change it by more where the two atoms aren't neighbours or leave their sites."}, "notes": ["Two nearby atoms of unlike elements, from among Pd and Ta, were exchanged in a supercell of 48 atoms that repeats every 9.6 Å, and all atoms were relaxed in the fixed cell.", "The values leave out spin–orbit coupling."], "caution": "The crystal's structure or ground state is in some doubt; see the notes after the results.", "structure": {"cell": {"a": 2.882, "b": 3.83, "c": 8.447}, "sites": [["Ta", "2a", 0, 0, 0], ["Pd", "4i", 0, 0, 0.335]], "relaxed_in": "r²SCAN", "starting_structure": "a measured one from the Crystallography Open Database"}, "values": {"energy_to_exchange_two_nearby_atoms_eV": 1.34}, "ground_state": {"method": "r²SCAN", "program": "dft", "energy_above_hull_meV_per_atom": 0, "magnetic_order": "none"}, "notes_on_the_results": {"notes": ["The cheapest pair is Pd–Ta (2.83 Å), whose exchange takes 1.34 eV.", "The mean distance to the atoms that were nearest to each site goes from 2.80 to 2.81 Å with Ta on Pd's site (8 Pd and 4 Ta, which end at 2.62 to 3.03 Å) and from 2.80 to 2.77 Å with Pd on Ta's site (3 Ta and 9 Pd, which end at 2.62 to 2.85 Å).", "A learned potential (PET-OMat) gave DFT its first guesses, and found no other low minimum by pushing the atoms around this pair, leaving aside any in which it goes back. Also relaxed: Pd–Ta (2.77 Å), 0.92 eV higher.", "The remaining notes are on the crystal's structure and ground state.", "Learned potentials relaxed some other structures of this formula and put them higher, and DFT didn't calculate them, so one may still be lower."]}, "run_times": {"this_property": ["The learned potential PET-OMat, relaxations of a supercell with an antisite pair (48 atoms, 2 defect positions): 16 s on 16 vCPUs (Intel Xeon).", "r²SCAN relaxation in a fixed cell, 3 runs (48 atoms, 3×3×3 k-mesh): from 32 s (4 steps) to 83 s (5 steps) on 16 vCPUs (AMD EPYC), summing to 2.8 min.", "r²SCAN single point, 6 runs: from 20 s (3 atoms, 3,072 k-points) to 2.5 min (48 atoms, 3×3×3 k-mesh, spin-polarised) on 16 vCPUs (AMD EPYC), summing to 9.1 min.", "r²SCAN single point (3 atoms, 432 k-points): 4 s on 4 vCPUs (AMD EPYC).", "Together these used 3.2 vCPU-hours.", "Its runs, timed or not, include those on the perfect crystal."]}}